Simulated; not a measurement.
{"formula": "AuIn5Se8", "space_group": "P-42m", "property": "dielectric response", "method": {"name": "r²SCAN perturbation theory for the field, and r²SCAN+rVV10 finite displacements for the vibrations, at 0 K", "program": "dft", "known_error": "In our tests against measurements, in r²SCAN, electronic permittivities over 5, in transition metals' compounds, were typically 16% too high (12 crystals)."}, "notes": ["In our tests on crystals that have gaps under 1.5 eV and no Pb or Bi, the electronic permittivity was up to 40% off.", "The indices and the reflectance, at normal incidence, hold well below the gap and above the vibrations, and the polarisability is by Clausius and Mossotti's relation. A single permittivity is a mean over directions, and the single index and the reflectance follow from the mean electronic permittivity. The principal indices are listed lowest first, and the birefringence is their spread.", "Tensors have x along a and y in the plane of a and b, and a Born tensor is that of the atom at its site's listed position, with a row for each direction of the field. An element's sites are numbered in the structure's order.", "The listed frequencies are harmonic, at Γ and transverse, with each degenerate set given once, and a negative one is imaginary. Stability away from Γ wasn't calculated.", "The values leave out spin–orbit coupling."], "caution": "Some of these results are doubtful; see the notes after them.", "values": {"static_permittivity": null, "electronic_permittivity": 8.32, "ionic_permittivity": null, "refractive_index": 2.88, "principal_refractive_indices": [2.876, 2.876, 2.903], "birefringence": 0.027, "reflectance_below_the_gap": 0.235, "electronic_polarisability_Å3_per_formula_unit": 66.3, "static_permittivity_tensor": null, "electronic_permittivity_tensor": [[8.27, 0, 0], [0, 8.27, 0], [0, 0, 8.43]], "born_charges_e": [{"site": "Au", "mean": 1.49, "tensor": [[1.54, 0, 0], [0, 1.54, 0], [0, 0, 1.37]]}, {"site": "In1", "mean": 2.88, "tensor": [[2.57, 0, 0], [0, 2.57, 0], [0, 0, 3.5]]}, {"site": "In2", "mean": 2.88, "tensor": [[3.03, -0.56, 0], [0.73, 2.95, 0], [0, 0, 2.66]]}, {"site": "Se1", "mean": -2.2, "tensor": [[-2.12, 0.55, -0.34], [0.55, -2.12, -0.34], [-0.45, -0.45, -2.35]]}, {"site": "Se2", "mean": -1.77, "tensor": [[-1.9, 0.81, 0.32], [0.81, -1.9, 0.32], [-0.03, -0.03, -1.53]]}], "infrared_active_frequencies_cm-1": [-22, 17, 41, 57, 78, 80, 87, 122, 134, 150, 170, 179, 196, 204, 210, 210, 220], "permittivity_that_each_adds": null, "other_optical_frequencies_cm-1": [51, 62, 65, 135, 159, 171, 183, 183, 219, 226, 233], "highest_polar_longitudinal_frequency_cm-1": 234}, "structure": {"cell": {"a": 5.794, "c": 11.662}, "sites": [["Au", "1a", 0, 0, 0], ["In", "1b", 0.5, 0.5, 0.5], ["In", "4m", 0, 0.5, 0.2433], ["Se", "4n", 0.2245, 0.2245, 0.3875], ["Se", "4n", 0.2757, 0.2757, 0.8876]], "relaxed_in": "r²SCAN+rVV10", "starting_structure": "a calculated one, made by putting other elements into a structure from the Materials Project or the Crystallography Open Database and relaxing it with the learned potential PET-OMat"}, "ground_state": {"method": "r²SCAN+rVV10", "program": "dft", "energy_above_hull_meV_per_atom": 26, "magnetic_order": "none"}, "notes_on_the_results": {"notes": ["The least direct gap is only 0.49 eV in r²SCAN+rVV10, whose gaps are usually too narrow, so the electronic permittivity and the figures that grow with it may be too large. In our tests r²SCAN's ε∞ was 7% above measurement in GaAs, but 29% in Cu₂O, whose band edge has d states.", "The static permittivity is too unsure to count as a result. A vibration at Γ is imaginary, at 22i cm⁻¹, so in r²SCAN+rVV10 the crystal would distort, unless zero-point motion or heat holds it. The ions' response holds only at a minimum. Moving the atoms along the vibration at 22i cm⁻¹ would lower the space group to Cmm2. From the electrons and the real vibrations alone, the static permittivity would be 12.5 in the plane of a and b and 11.4 along c, with a mean of 12.1. That leaves out a polar vibration that came out imaginary or at zero, so a real crystal's value may be far higher for a field along that vibration's dipole.", "The lowest optical vibration's kinetic energy is 78% Au and 17% Se, and the highest one's 51% In and 49% Se.", "By site, the lowest vibration's kinetic energy is 78% Au and 13% Se2.", "The remaining notes are on the crystal's structure and ground state.", "In r²SCAN+rVV10, a gap as narrow as this crystal's is often half the real one, or less."]}, "run_times": {"this_property": ["r²SCAN+rVV10 finite-difference Γ-point phonons with their ground state (14 atoms, 100 k-points): 3.8 min on 16 vCPUs (Intel Xeon).", "r²SCAN+rVV10 finite-difference Γ-point phonons with their ground state (14 atoms, 384 k-points): 25 s on one H100 GPU.", "r²SCAN DFPT permittivity and Born charges with their ground state (14 atoms, 100 k-points, further k-points of its own for the field's response): 87 s on 16 vCPUs (AMD EPYC).", "Together these used 84 vCPU-minutes and 25 s of an H100."]}}